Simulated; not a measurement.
{"formula": "Y2MnS4", "space_group": "Fd-3m", "property": "relaxed structure and formation energy", "method": {"name": "r²SCAN", "program": "dft", "known_error": "On compounds other than oxides and halides in our tests, it missed measured formation enthalpies by 0.06 eV per atom and volumes by 1.6% on average. Its competing phases and elements may have used any of our builds. Put on one zero, their energies agreed within 0.13 meV per atom in nine of ten, but about one magnetic run in fifty ended in another state."}, "notes": ["A learned potential took the relaxation's first steps, and DFT finished it. No distortion of lower symmetry was looked for, except any that an order of spins or orbitals brings, so the crystal may be unstable against one.", "The hull is built from a list of measured and predicted phases of these elements, in the same method. Most of those were relaxed by a learned potential and then loosely by DFT, which in a few left the potential's cell as it was.", "In our tests the cohesive energies of 22 transition metals missed by 0.4 eV per atom on average, and a compound carries its elements' errors in proportion.", "Its gap is called direct or indirect in the zone of the magnetic cell, which is twice as large as the crystal's primitive cell and folds its bands.", "r²SCAN can choose the wrong magnetic order, or give one to a crystal that really has none."], "caution": "Some of these results are doubtful; see the notes after them.", "values": {"formation_energy_eV_per_atom": -2.019, "energy_above_hull_meV_per_atom": 21, "cohesive_energy_eV_per_atom": 5.35, "band_gap_eV": 1.88, "gap_is_direct": true, "least_direct_gap_eV": 1.88, "density_g_per_cm3": 3.52, "volume_Å3_per_atom": 24.35, "magnetic_order": "antiferromagnetic", "kind_of_order_is_decided_in_this_method": true, "net_moment_μB_per_formula_unit": 0.0, "dimensions_of_bonding": 3, "is_polar": false, "nearest_neighbours_Å": {"Mn–S": 2.47, "Y–S": 2.74}, "neighbours": {"Y": "6 S at 2.74 Å [YS₆ octahedron]", "Mn": "4 S at 2.47 Å [MnS₄ tetrahedron]", "S": "1 Mn at 2.47 Å and 3 Y at 2.74 Å"}, "shortest_distances_of_other_pairs_Å": {"Y–Y": 3.92}, "lowest_mixture_of_other_formulas": [{"formula": "Y2S3", "space_group": "Ia-3", "share_of_atoms": 0.714, "formation_energy_eV_per_atom": -2.408, "structure_is_by_analogy": true}, {"formula": "MnS", "space_group": "F-43m", "share_of_atoms": 0.286, "formation_energy_eV_per_atom": -1.12, "structure_is_from": "the Materials Project"}], "energy_above_that_mixture_meV_per_atom": 21}, "measured": ["Measured on MnY2S4 (orthorhombic, Cmcm): density 3.975 g/cm³ (X-ray density).", "Measured on MnY2S4 (orthorhombic, Cmcm): density 3.94 g/cm³."], "structure": {"origin_choice": 2, "cell": {"a": 11.09}, "sites": [["Y", "16c", 0, 0, 0], ["Mn", "8b", 0.375, 0.375, 0.375], ["S", "32e", 0.2466, 0.2466, 0.2466]], "relaxed_in": "r²SCAN", "before_relaxation": {"source": "a calculated one from the Alexandria database", "space_group": "Fd-3m", "origin_choice": 2, "cell": {"a": 11.1}, "sites": [["Y", "16c", 0, 0, 0], ["Mn", "8b", 0.375, 0.375, 0.375], ["S", "32e", 0.2473, 0.2473, 0.2473]]}}, "notes_on_the_results": {"notes": ["Through its 6 S, Y shares edges with 6 Y, and corners with 6 Mn. Through its 4 S, Mn shares corners with 12 Y.", "The formation energy is relative to hcp Y (ferromagnetic in r²SCAN, unlike the real metal; the moments lower that metal by about 40 meV per Y atom), antiferromagnetic δ-Mn (lower in r²SCAN than its usual form) and orthorhombic S₈.", "The Y₂S₃ in the mixture lies 9 meV per atom below a measured form, which is in space group P2_1/m (COD 4030479).", "The MnS in the mixture lies 45 meV per atom below its usual form, which is in space group Fm-3m (COD 9008675).", "Another structure of this formula, one from the Materials Project in space group Cmc2_1, lies 16 meV per atom above the crystal.", "The relaxed crystal is itself among the listed phases, one built by analogy with a form of Lu₂MnS₄.", "Without a U, the gap in r²SCAN of a compound with moments on an open d shell can be several times too narrow."]}, "run_times": {"relaxation_and_ground_state": ["The learned potential PET-OMat, first guess at the structure, which DFT may not use (14 atoms): 8 s on 4 vCPUs (AMD EPYC).", "r²SCAN single point, 9 runs (spin-polarised): from 5 s (14 atoms, 16 k-points, light settings) to 22 s (28 atoms, 8 k-points, light settings) on 4 vCPUs (AMD EPYC), summing to 1.9 min.", "r²SCAN single point, 2 runs (28 atoms, 64 k-points, spin-polarised): 18 to 26 s each on 16 vCPUs (AMD EPYC).", "r²SCAN relaxation (14 atoms, 3×3×3 k-mesh, spin-polarised, 5 steps): 16 s on 4 vCPUs (AMD EPYC).", "r²SCAN single point with band energies, 2 runs (28 atoms, 64 k-points, spin-polarised): 28 s (bands at 4 k-points) and 47 s (bands at 42 k-points) on 16 vCPUs (AMD EPYC).", "Together these used 41 vCPU-minutes."]}}